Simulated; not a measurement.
{"material": "amorphous Hf₂La₂O₇ on Si", "family": "amorphous insulators on silicon, germanium and other cubic channels", "design": {"channel": "Si", "host": "Hf", "guest": "La", "share": 0.5, "nitrogen": 0}, "what": "one cell of amorphous Hf₂La₂O₇", "formula": "Hf18La18O63", "method": "Quenched from the melt with the learned potential PET-MAD, which also gave the vibrations, and relaxed with its cell in r²SCAN (our DFT code). The gap with vibrations is from one snapshot, so its difference from the gap at rest is noisy. A gap is at Γ. It passes over one filled level for every 20 anions, and up to as many empty ones that are spread over fewer than ten atoms. The optical permittivity is from r²SCAN in VASP.", "check_against_measurements": {"summary": "This method failed its check, against internal photoemission from one group on 12 channels and photoemission from seven groups on silicon. Between channels, a change in the insulator's conduction edge over the channel's valence edge was 0.68 eV off (root mean square), where 0.5 was allowed and predicting no change gives 0.70. A change of insulator was 0.69 eV off for electrons, against 0.64, and 0.87 for holes, against 0.92. Without silica, both were about twice as far off as predicting no change. Against internal photoemission, the conduction edges of insulators other than silica lay 0.5 eV too low on silicon, on average, and 0.5 eV too high on germanium. Barriers for holes were 0.7 eV too high on average, and Al₂O₃'s and HfO₂'s on silicon 0.9 to 2.3 eV too high. Nine of the alloy channels weren't compared, SiGe among them. The channel's gap, which the barrier for electrons subtracts, is unchecked, as are the density, the permittivity and the bonds.", "properties": {}}, "caveats": ["By our own rule, a cell is partly crystallised if its cations' strongest Bragg peak is over half a perfect crystal's. Glassy ones have 0.15 to 0.4 of it, and some lie between.", "The hybrid's gaps of these glasses can miss those of real films by about 2 eV either way. Silica's is 9.9 eV against a measured 8.9 (Afanas'ev and Stesmans, 2000)."], "quench_ps": 13.8, "partly_crystallised": false, "density_g_cm3": 7.095, "optical_permittivity_zz": 3.965, "gap_ev": {"r2scan": 4.035, "hse06": 5.081, "dielectric_dependent_pbe0": 5.845, "dielectric_dependent_pbe0_with_vibrations": 5.703}, "cations": {"Hf": {"anions_around": 5.778, "median_bond_angstrom": 2.081}, "La": {"anions_around": 6.444, "median_bond_angstrom": 2.474}}, "largest_force_left_ev_angstrom": 0.016, "structure_from_learned_potential": {"lattice_angstrom": [[11.629, 0.0, 0.0], [0.0, 11.629, 0.0], [0.0, 0.0, 11.629]], "sites_fractional": [["Hf", 0.0598, 0.0239, 0.0845], ["Hf", 0.2353, 0.0567, 0.2765], ["Hf", 0.575, 0.4581, 0.9104], ["La", 0.0021, 0.5964, 0.6926], ["La", 0.873, 0.575, 0.3795], ["O", 0.0641, 0.1494, 0.7399], ["O", 0.3019, 0.4307, 0.3118], ["Hf", 0.3799, 0.2814, 0.3569], ["O", 0.8444, 0.3624, 0.3757], ["O", 0.6655, 0.3634, 0.5307], ["O", 0.0896, 0.3911, 0.6565], ["O", 0.7068, 0.1862, 0.3316], ["O", 0.281, 0.6449, 0.3742], ["Hf", 0.0145, 0.3113, 0.7996], ["O", 0.2734, 0.9787, 0.798], ["O", 0.4087, 0.4229, 0.7747], ["O", 0.4009, 0.839, 0.0514], ["O", 0.3733, 0.1459, 0.9378], ["La", 0.2634, 0.4369, 0.9916], ["O", 0.4619, 0.4062, 0.0304], ["La", 0.7183, 0.7083, 0.9016], ["O", 0.8665, 0.4824, 0.5683], ["Hf", 0.3975, 0.6086, 0.748], ["O", 0.6478, 0.8785, 0.8227], ["La", 0.0411, 0.304, 0.3235], ["O", 0.5236, 0.3205, 0.2546], ["La", 0.9965, 0.955, 0.7981], ["La", 0.8398, 0.8484, 0.4895], ["O", 0.1225, 0.7602, 0.7852], ["O", 0.2866, 0.5935, 0.882], ["O", 0.3631, 0.9375, 0.3142], ["O", 0.1016, 0.703, 0.1821], ["O", 0.3035, 0.5928, 0.1194], ["O", 0.6024, 0.2937, 0.8413], ["O", 0.6116, 0.9682, 0.3144], ["La", 0.47, 0.9507, 0.8875], ["La", 0.2283, 0.7542, 0.0036], ["O", 0.7072, 0.2111, 0.0522], ["O", 0.5628, 0.0058, 0.0837], ["O", 0.3616, 0.1681, 0.2221], ["La", 0.5118, 0.2501, 0.6646], ["O", 0.3519, 0.3653, 0.5287], ["O", 0.8162, 0.6469, 0.7474], ["O", 0.5702, 0.5855, 0.7899], ["Hf", 0.4774, 0.8954, 0.1959], ["Hf", 0.9528, 0.7837, 0.141], ["La", 0.1343, 0.1138, 0.5543], ["O", 0.8537, 0.304, 0.7306], ["Hf", 0.1863, 0.5548, 0.2449], ["O", 0.1969, 0.9494, 0.1439], ["O", 0.8644, 0.6736, 0.0511], ["Hf", 0.3701, 0.5326, 0.4721], ["O", 0.1935, 0.3166, 0.8457], ["O", 0.7918, 0.0871, 0.837], ["O", 0.9874, 0.7126, 0.5205], ["O", 0.6426, 0.9368, 0.5451], ["O", 0.2225, 0.204, 0.391], ["La", 0.6821, 0.562, 0.6159], ["La", 0.7376, 0.0611, 0.1725], ["La", 0.1485, 0.7965, 0.4261], ["O", 0.1084, 0.4402, 0.1318], ["O", 0.7455, 0.4368, 0.9322], ["O", 0.0572, 0.5045, 0.3529], ["O", 0.9294, 0.2813, 0.9522], ["O", 0.2722, 0.5535, 0.6313], ["Hf", 0.2428, 0.8438, 0.6995], ["La", 0.5059, 0.8029, 0.4663], ["Hf", 0.7659, 0.2495, 0.8934], ["O", 0.5944, 0.599, 0.0162], ["O", 0.7079, 0.5014, 0.2565], ["O", 0.0158, 0.4799, 0.8677], ["O", 0.3104, 0.821, 0.5436], ["O", 0.852, 0.9195, 0.6728], ["O", 0.1046, 0.0889, 0.9393], ["O", 0.1074, 0.9289, 0.6244], ["O", 0.9747, 0.2165, 0.4938], ["O", 0.4743, 0.6321, 0.5792], ["O", 0.5196, 0.491, 0.3996], ["Hf", 0.8363, 0.3049, 0.553], ["Hf", 0.2368, 0.1428, 0.8393], ["Hf", 0.7022, 0.0042, 0.7122], ["La", 0.919, 0.4716, 0.0315], ["O", 0.7143, 0.7008, 0.4822], ["O", 0.3876, 0.7787, 0.7818], ["O", 0.8985, 0.7719, 0.3025], ["O", 0.5405, 0.0705, 0.734], ["O", 0.2967, 0.204, 0.6803], ["O", 0.0377, 0.8605, 0.9985], ["Hf", 0.661, 0.3694, 0.351], ["Hf", 0.6261, 0.0865, 0.4451], ["O", 0.7252, 0.147, 0.5816], ["Hf", 0.2586, 0.3796, 0.6816], ["O", 0.0903, 0.1467, 0.2006], ["La", 0.4993, 0.2126, 0.0789], ["La", 0.5105, 0.5591, 0.1902], ["O", 0.5212, 0.7491, 0.2686], ["O", 0.127, 0.9856, 0.3908], ["O", 0.4847, 0.1764, 0.4634], ["O", 0.9058, 0.9603, 0.1451]]}, "structure_after_r2scan": {"lattice_angstrom": [[11.277, -0.146, -0.102], [-0.146, 11.858, 0.102], [-0.102, 0.102, 11.767]], "sites_fractional": [["Hf", 0.0413, 0.0287, 0.088], ["Hf", 0.2098, 0.0605, 0.2888], ["Hf", 0.5703, 0.4568, 0.9012], ["La", 0.0181, 0.5889, 0.6918], ["La", 0.879, 0.5874, 0.3799], ["O", 0.0625, 0.1523, 0.7547], ["O", 0.2988, 0.4267, 0.3173], ["Hf", 0.3748, 0.2771, 0.3594], ["O", 0.8458, 0.3676, 0.3826], ["O", 0.6636, 0.3662, 0.531], ["O", 0.0922, 0.3901, 0.6629], ["O", 0.7063, 0.1863, 0.3331], ["O", 0.295, 0.6416, 0.3613], ["Hf", 0.019, 0.313, 0.808], ["O", 0.2636, 0.9847, 0.7813], ["O", 0.4233, 0.4301, 0.7652], ["O", 0.3736, 0.8466, 0.0503], ["O", 0.3854, 0.1375, 0.934], ["La", 0.2534, 0.4341, 0.9901], ["O", 0.4618, 0.4018, 0.024], ["La", 0.7274, 0.7123, 0.8954], ["O", 0.8727, 0.4867, 0.5678], ["Hf", 0.4001, 0.6184, 0.7378], ["O", 0.6437, 0.8823, 0.8325], ["La", 0.0373, 0.312, 0.3275], ["O", 0.5191, 0.3236, 0.2594], ["La", 0.9928, 0.9627, 0.8123], ["La", 0.8881, 0.8534, 0.517], ["O", 0.1205, 0.7527, 0.783], ["O", 0.2898, 0.5825, 0.8689], ["O", 0.3336, 0.932, 0.3032], ["O", 0.1096, 0.6914, 0.1669], ["O", 0.3098, 0.5831, 0.1108], ["O", 0.6008, 0.2941, 0.8373], ["O", 0.5925, 0.9714, 0.3201], ["La", 0.4631, 0.9501, 0.8871], ["La", 0.2217, 0.7375, 0.9782], ["O", 0.7019, 0.1996, 0.0501], ["O", 0.5486, 0.0052, 0.089], ["O", 0.3476, 0.1661, 0.2276], ["La", 0.518, 0.2445, 0.6609], ["O", 0.3615, 0.3661, 0.5268], ["O", 0.8279, 0.6382, 0.7514], ["O", 0.5748, 0.5957, 0.7875], ["Hf", 0.4573, 0.8963, 0.1935], ["Hf", 0.9653, 0.7877, 0.1393], ["La", 0.131, 0.1185, 0.5666], ["O", 0.8544, 0.3117, 0.735], ["Hf", 0.1922, 0.5511, 0.2382], ["O", 0.1314, 0.9327, 0.1898], ["O", 0.8694, 0.6755, 0.0562], ["Hf", 0.3772, 0.5317, 0.4663], ["O", 0.2068, 0.313, 0.844], ["O", 0.7941, 0.092, 0.8302], ["O", 0.0129, 0.709, 0.5228], ["O", 0.6564, 0.9412, 0.5426], ["O", 0.2107, 0.204, 0.3959], ["La", 0.6892, 0.5626, 0.6181], ["La", 0.7275, 0.0553, 0.1789], ["La", 0.1661, 0.7977, 0.388], ["O", 0.1059, 0.4318, 0.137], ["O", 0.7447, 0.4283, 0.9343], ["O", 0.0579, 0.5108, 0.3467], ["O", 0.9323, 0.2789, 0.9565], ["O", 0.2758, 0.55, 0.622], ["Hf", 0.228, 0.8477, 0.6872], ["La", 0.5422, 0.7956, 0.4531], ["Hf", 0.7638, 0.2467, 0.8959], ["O", 0.6006, 0.5951, 0.0068], ["O", 0.7171, 0.5005, 0.2499], ["O", 0.036, 0.4757, 0.8808], ["O", 0.2986, 0.82, 0.5396], ["O", 0.8422, 0.9011, 0.6966], ["O", 0.1247, 0.088, 0.9561], ["O", 0.0774, 0.9336, 0.635], ["O", 0.973, 0.2212, 0.5014], ["O", 0.4824, 0.6362, 0.5731], ["O", 0.533, 0.5043, 0.3947], ["Hf", 0.8378, 0.3106, 0.5595], ["Hf", 0.242, 0.1422, 0.8393], ["Hf", 0.6987, 0.0016, 0.7135], ["La", 0.9155, 0.4746, 0.0341], ["O", 0.7317, 0.7085, 0.4867], ["O", 0.3735, 0.7805, 0.7801], ["O", 0.9301, 0.7803, 0.306], ["O", 0.5345, 0.0625, 0.7292], ["O", 0.2999, 0.2084, 0.6787], ["O", 0.0421, 0.8649, 0.9932], ["Hf", 0.6627, 0.3762, 0.3519], ["Hf", 0.6255, 0.0885, 0.4465], ["O", 0.7202, 0.1537, 0.5867], ["Hf", 0.2688, 0.3811, 0.6801], ["O", 0.0684, 0.1465, 0.2058], ["La", 0.4926, 0.2131, 0.0843], ["La", 0.5187, 0.5631, 0.1796], ["O", 0.5232, 0.7549, 0.2534], ["O", 0.1197, 0.9886, 0.4153], ["O", 0.4797, 0.172, 0.4627], ["O", 0.8826, 0.9524, 0.1197]]}, "run_times": ["r²SCAN and HSE06 on the channel's crystal in our DFT code (8 atoms): 26 s on 16 vCPUs (Intel Xeon).", "melt, quench and vibrations of the glass with PET-MAD, 6 runs (99 atoms): 818 to 2,254 s each on 4 vCPUs (AMD EPYC, Intel Xeon).", "r²SCAN relaxation of the glass in our DFT code, 6 runs (99 atoms): 129 to 934 s each on 16 vCPUs (AMD EPYC, Intel Xeon).", "levels of the glass in our DFT code, once with HSE06 and twice with dielectric-dependent PBE0, 6 runs (99 atoms): 466 to 1,230 s each on 16 vCPUs (AMD EPYC, Intel Xeon).", "melt and quench of the insulator on the channel with PET-MAD, 10 runs (214 atoms): 467 to 1,202 s each on 16 vCPUs (AMD EPYC, Intel Xeon).", "r²SCAN relaxation of the stack in our DFT code, 10 runs (214 atoms): 199 to 460 s each on 16 vCPUs (AMD EPYC, Intel Xeon)."]}